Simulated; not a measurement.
{"formula": "Ba5Ga4Te4S7", "space_group": "Imm2", "property": "electronic permittivity and Born charges", "method": {"name": "HSE06 perturbation theory, with the ions held, on the structure from r²SCAN+rVV10", "program": "dft", "known_error": "In our tests of HSE06 on 19 crystals without moments, the electronic permittivity was typically 2% from the measured one, and at worst 35% too low."}, "notes": ["The indices and the reflectance, at normal incidence, hold well below the gap and above the vibrations, and the polarisability is by Clausius and Mossotti's relation. A single permittivity is a mean over directions, and the single index and the reflectance follow from the mean electronic permittivity. The principal indices are listed lowest first, and the birefringence is their spread.", "Tensors have x along a and y in the plane of a and b, and a Born tensor is that of the atom at its site's listed position, with a row for each direction of the field. An element's sites are numbered in the structure's order.", "The structure's stability wasn't tested in HSE06.", "The values leave out spin–orbit coupling.", "The remaining notes are on the crystal's structure and ground state.", "The gap in r²SCAN+rVV10 is typically 20 to 30% too narrow, by our tests."], "caution": "Some of these results are doubtful; see the notes after them.", "structure": {"cell": {"a": 4.27, "b": 39.078, "c": 7.059}, "sites": [["Ba", "2a", 0, 0, 0], ["Ba", "4d", 0, 0.1123, 0.1561], ["Ba", "4d", 0, 0.1909, 0.6499], ["Ga", "4d", 0, 0.3083, 0.6451], ["Ga", "4d", 0, 0.4483, 0.012], ["Te", "4d", 0, 0.0841, 0.6527], ["Te", "4d", 0, 0.2329, 0.1396], ["S", "2b", 0, 0.5, 0.1639], ["S", "4d", 0, 0.3432, 0.8953], ["S", "4d", 0, 0.3448, 0.4012], ["S", "4d", 0, 0.4485, 0.6913]], "relaxed_in": "r²SCAN+rVV10", "starting_structure": "a guess, made by putting other elements into another crystal's structure, and relaxing or resizing it with learned potentials"}, "values": {"electronic_permittivity": 5.73, "refractive_index": 2.39, "principal_refractive_indices": [2.292, 2.339, 2.542], "birefringence": 0.25, "reflectance_below_the_gap": 0.169, "electronic_polarisability_Å3_per_formula_unit": 86.0, "electronic_permittivity_tensor": [[6.46, 0, 0], [0, 5.47, 0], [0, 0, 5.25]], "born_charges_e": [{"site": "Ba1", "mean": 2.75, "tensor": [[2.71, 0, 0], [0, 2.56, 0], [0, 0, 2.99]]}, {"site": "Ba2", "mean": 2.65, "tensor": [[2.63, 0, 0], [0, 2.84, -0.13], [0, -0.33, 2.47]]}, {"site": "Ba3", "mean": 2.81, "tensor": [[2.78, 0, 0], [0, 2.59, 0], [0, 0.04, 3.05]]}, {"site": "Ga1", "mean": 2.48, "tensor": [[3.21, 0, 0], [0, 2.23, 0], [0, 0.02, 2.01]]}, {"site": "Ga2", "mean": 2.63, "tensor": [[3.11, 0, 0], [0, 2.54, 0.47], [0, 0.13, 2.24]]}, {"site": "Te1", "mean": -1.91, "tensor": [[-2.62, 0, 0], [0, -1.44, -0.04], [0, 0.09, -1.67]]}, {"site": "Te2", "mean": -2.15, "tensor": [[-3.25, 0, 0], [0, -1.97, -0.02], [0, -0.02, -1.23]]}, {"site": "S1", "mean": -2.25, "tensor": [[-1.39, 0, 0], [0, -3.52, 0], [0, 0, -1.85]]}, {"site": "S2", "mean": -2.21, "tensor": [[-2.18, 0, 0], [0, -2.07, -0.03], [0, -0.09, -2.38]]}, {"site": "S3", "mean": -2.27, "tensor": [[-2.2, 0, 0], [0, -2.12, 0.07], [0, 0.07, -2.48]]}, {"site": "S4", "mean": -2.29, "tensor": [[-2.15, 0, 0], [0, -2.12, 0.3], [0, 0.25, -2.59]]}]}, "ground_state": {"method": "r²SCAN+rVV10", "program": "dft", "energy_above_hull_meV_per_atom": 0, "magnetic_order": "none"}, "notes_on_the_results": {"notes": ["Those differ slightly, which adds to the error of any difference between the runs, and can by itself fail a check.", "The field's k-mesh was a little too coarse. So HSE06's response is corrected by two thirds of the change that r²SCAN shows from that mesh to a converged one, since HSE06's electronic permittivity changed by about that share in our tests. Uncorrected, the mean electronic permittivity is 5.61.", "Where the gap without exact exchange is narrow or closed, as it is here, HSE06's electronic permittivity can be far off."]}, "run_times": {"this_property": ["HSE06 single point (20 atoms, 15 k-points): 48 s on 16 vCPUs (Intel Xeon).", "HSE06 DFPT permittivity and Born charges with their ground state (20 atoms, 15 k-points): 27 min on 32 vCPUs (Intel Xeon).", "r²SCAN DFPT permittivity and Born charges with their ground state (20 atoms, 15 k-points): 3.6 min on 16 vCPUs (Intel Xeon).", "r²SCAN DFPT permittivity and Born charges with their ground state (20 atoms, 64 k-points, 432-point k-mesh for the density and further k-points of its own for the field's response): 4.3 min on 16 vCPUs (Intel Xeon).", "Together these used 17 vCPU-hours."]}}